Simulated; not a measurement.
{"formula": "CdMn3I8", "space_group": "R-3m", "property": "relaxed structure and formation energy", "method": {"name": "r²SCAN+U+rVV10 (U = 1.7 eV on Mn)", "program": "our DFT code", "known_error": "On oxides and halides with a U in our tests, it missed measured formation enthalpies by 0.03 eV per atom and volumes by 2% on average. Its competing phases and elements may have used any of our builds. Put on one zero, their energies agreed within 0.13 meV per atom in nine of ten, but about one magnetic run in fifty ended in another state."}, "notes": ["A learned potential took the relaxation's first steps, and DFT finished it. No distortion of lower symmetry was looked for, except any that an order of spins or orbitals brings, so the crystal may be unstable against one.", "The values with spin–orbit coupling rest on a further run, with no atom moved and the spins started along c. All the others leave it out. In our tests on six compounds, our DFT code and VASP differed by 0.01 eV per atom on average in the coupling's effect on the formation energy.", "The hull is built from a list of measured and predicted phases of these elements, in the same method. Most of those were relaxed by a learned potential and then loosely by DFT, which in a few left the potential's cell as it was.", "The energies of the metals with a U, and of O₂, F₂ and Cl₂, each have a shift that is fitted to measured formation enthalpies.", "A label such as I1 counts that element's sites, in the structure's order.", "The formation energy is relative to hcp Cd, Mn's fitted energy and solid I₂.", "Its gap is called direct or indirect in the zone of the magnetic cell, which is twice as large as the crystal's primitive cell and folds its bands.", "In our tests on five chlorides and bromides, the gap in r²SCAN with a U was up to 1.5 eV too narrow.", "With spin–orbit coupling a gap in r²SCAN+U+rVV10 is usually too narrow, so it needn't be nearer the real one than the gap without.", "r²SCAN+U+rVV10 can choose the wrong magnetic order, or give one to a crystal that really has none."], "caution": "Some of these results are doubtful; see the notes after them.", "structure": {"cell": {"a": 8.344, "c": 20.62}, "sites": [["Cd", "3a", 0, 0, 0], ["Mn", "9e", 0.5, 0, 0], ["I", "6c", 0, 0, 0.2526], ["I", "18h", 0.1635, 0.8365, 0.5849]], "relaxed_in": "r²SCAN+U+rVV10 (U = 1.7 eV on Mn)", "before_relaxation": {"source": "a calculated one from the Alexandria database", "space_group": "C2/m", "cell": {"a": 14.564, "b": 8.404, "c": 8.983, "beta": 123.39}, "sites": [["Cd", "2a", 0, 0, 0], ["Mn", "2b", 0, 0.5, 0], ["Mn", "4e", 0.25, 0.25, 0], ["I", "4i", 0.2476, 0, 0.2234], ["I", "4i", 0.2591, 0, 0.7812], ["I", "8j", 0.0098, 0.2572, 0.7765]]}}, "values": {"formation_energy_eV_per_atom": -0.811, "energy_above_hull_meV_per_atom": 2, "band_gap_eV": 2.15, "gap_is_direct": true, "least_direct_gap_eV": 2.15, "density_g_per_cm3": 5.18, "volume_Å3_per_atom": 34.53, "magnetic_order": "antiferromagnetic", "kind_of_order_is_decided_in_this_method": true, "net_moment_μB_per_formula_unit": 0.0, "formation_energy_with_spin_orbit_eV_per_atom": -0.794, "band_gap_with_spin_orbit_eV": 1.87, "dimensions_of_bonding": 2, "is_polar": false, "nearest_neighbours_Å": {"Mn–I": 2.92, "Cd–I": 2.98}, "neighbours": {"Cd": "6 I at 2.98 Å [CdI₆ octahedron]", "Mn": "6 I (4 at 2.92 and 2 at 2.93 Å) [MnI₆ octahedron]", "I1": "3 Mn at 2.93 Å", "I2": "2 Mn at 2.92 Å and 1 Cd at 2.98 Å"}, "lowest_mixture_of_other_formulas": [{"formula": "MnI2", "space_group": "P-3m1", "share_of_atoms": 0.75, "formation_energy_eV_per_atom": -0.848, "structure_is_from": "the Materials Project"}, {"formula": "CdI2", "space_group": "P6_3mc", "share_of_atoms": 0.25, "formation_energy_eV_per_atom": -0.71, "structure_is_from": "the Materials Project"}], "energy_above_that_mixture_meV_per_atom": 2}, "notes_on_the_results": {"notes": ["The crystal's relaxation began in space group C2/m with 12 atoms in the primitive cell, and ended within 0.03 Å of the higher symmetry of space group R-3m.", "Through its 6 I, Cd shares edges with 6 Mn. Through its 6 I, Mn shares edges with 2 Cd and 4 Mn.", "The strongest bonds, judged by their lengths, form layers, and the shortest contact between those is I–I at 4.23 Å.", "Another structure of this formula, one from Alexandria in space group C2/m, is level with the crystal, and has nearly the same volume.", "Occupations of the d shells' natural orbitals, out of 1 for each spin, with U = 1.7 eV on Mn: Mn, majority 1.00 × 5 and minority 0.11 × 2, 0.02 × 3.", "Its band edges weren't searched for again with spin–orbit coupling, so its gap with that may be too wide."]}, "run_times": {"relaxation_and_ground_state": ["The learned potential PET-OMat, first guess at the structure, which DFT may not use (12 atoms): 8 s on 4 vCPUs (Intel Xeon).", "Our DFT code, r²SCAN+U+rVV10 single point, 3 runs (12 atoms, spin-polarised): from 23 s (30 k-points, light settings) to 33 s (3×3×3 k-mesh) on 4 vCPUs (Intel Xeon), summing to 87 s.", "Our DFT code, r²SCAN+U+rVV10 single point, 10 runs (spin-polarised, light settings): from 6 s (24 atoms, 15 k-points) to 42 s (24 atoms, 36 k-points) on 16 vCPUs, summing to 2.6 min.", "Our DFT code, r²SCAN+U+rVV10 relaxation, 6 runs (spin-polarised): from 18 s (24 atoms, 15 k-points, 6 steps) to 57 s (24 atoms, 60 k-points, 2 steps) on 16 vCPUs, summing to 3.6 min.", "Our DFT code, r²SCAN+U+rVV10 single point with band energies, 3 runs (24 atoms, spin-polarised): from 30 s (15 k-points, bands at 10 k-points) to 2.2 min (60 k-points, bands at 42 k-points) on 16 vCPUs, summing to 4.4 min.", "Our DFT code, r²SCAN+U+rVV10+SOC single point with band energies (24 atoms, 15 k-points, bands at 10 k-points): 39 s on 16 vCPUs (AMD EPYC).", "Together these used 3.1 vCPU-hours."]}}